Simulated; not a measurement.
{"formula": "BaAlSbSe4", "space_group": "P2_1/m", "property": "refractive index and optical absorption", "method": {"name": "r²SCAN+rVV10 by independent particles, moved to HSE06's gap, without excitons, local fields, phonons or spin–orbit coupling", "program": "dft", "known_error": "In our tests on 54 crystals with direct gaps over 1.2 eV, it missed the refractive index measured below the gap by 3% on average, while Abbe numbers were about a quarter too high, and absorption near the edge was often only half the measured."}, "notes": ["If p, d or f levels of Sb form a band edge, spin–orbit coupling mixes them, which can brighten a weak or forbidden transition, though not one that parity forbids, and can shrink the spread between polarisations.", "The onsets share the error of HSE06's gap. In our tests on 150 semiconductors to which it gave 1 to 4 eV, HSE06 missed the measured gap by 0.3 eV on average, and was up to about 1 eV too narrow in ionic ones.", "The remaining notes are on the crystal's structure and ground state.", "The gap in r²SCAN+rVV10 is typically 20 to 30% too narrow, by our tests."], "caution": "Some of these results are doubtful; see the notes after them.", "values": {"refractive_index_at_long_wavelengths": 2.61, "electronic_permittivity": 6.82, "refractive_index_at_589_nm": 2.89, "refractive_index_at_589_nm_by_polarisation": {"at 4° from c": 2.85, "nearly perpendicular to the bc plane": 2.89, "along b": 2.93}, "birefringence_at_long_wavelengths": 0.03, "birefringence_at_589_nm": 0.086, "abbe_number": null, "onset_of_direct_absorption_at_1_per_μm_eV": 2.59, "onset_above_band_gap_eV": 0.18, "onset_of_direct_absorption_at_10_per_μm_eV": 2.83, "direct_absorption_at_589_nm_per_μm": 0, "efficiency_of_an_ideal_solar_cell_0.5_μm_thick_by_direct_absorption_percent": 10.4}, "structure": {"cell": {"a": 6.929, "b": 7.043, "c": 8.891, "beta": 107.9}, "sites": [["Ba", "2e", 0.2433, 0.25, 0.4501], ["Al", "2e", 0.7471, 0.25, 0.817], ["Sb", "2e", 0.281, 0.25, 0.011], ["Se", "2e", 0.8963, 0.25, 0.6174], ["Se", "2e", 0.9446, 0.25, 0.09], ["Se", "4f", 0.4884, 0.0078, 0.2257]], "relaxed_in": "r²SCAN+rVV10", "starting_structure": "a calculated one from the Alexandria database"}, "ground_state": {"method": "r²SCAN+rVV10", "program": "dft", "energy_above_hull_meV_per_atom": 97, "magnetic_order": "none"}, "notes_on_the_results": {"notes": ["Every transition is moved up by 0.44 eV, which makes the least direct gap 2.42 eV, as in HSE06. That is also its band gap.", "The transition across r²SCAN+rVV10's least direct gap, at Γ, is forbidden or nearly so: its Kane energy 2|p|²/m is under 0.01 eV. The first transition at that point whose mean Kane energy is 1 eV or more lies 0.57 eV higher.", "Some polarisation reaches 1 per μm at 2.55 eV, and at 2.76 eV all of them do, a spread of 0.21 eV. The first polarisation lies along b and the last at 36° from c, 90° apart.", "Up to 9 eV, the mean ε₂, smoothed by 0.1 eV, has peaks of 11 at 4.0 eV and 8.6 at 5.5 eV.", "The mean index rises by 0.3659 from 656 to 486 nm, for an Abbe number of 5.2, which doesn't count, since the crystal absorbs at or near those wavelengths.", "Sunlight (AM1.5G) offers 7.3 mA/cm² above the band gap of 2.42 eV, of which a film 500 nm thick on a mirror, with no reflection at its front, absorbs 5.4. With only the radiative loss of a perfect absorber with that gap, a film's efficiency would be 10.4%.", "Spin–orbit coupling, which is left out, narrows the least direct gap by 0.09 eV, and may move the onsets by as much."]}, "run_times": {"this_property": ["HSE06 single point with band energies (14 atoms, 24 k-points, bands at 7 k-points): 30 s on 16 vCPUs (AMD EPYC).", "r²SCAN+rVV10 single point with independent-particle optics (14 atoms, 48 k-points, 24-point k-mesh for the optics, 175 bands, k·p interpolation between the k-points): 1.8 min on 4 vCPUs (AMD EPYC).", "r²SCAN+rVV10 single point with independent-particle optics (14 atoms, 48 k-points, 1 k-point for the optics, 37 empty bands): 43 s on 4 vCPUs (AMD EPYC).", "Together these used 18 vCPU-minutes."]}}